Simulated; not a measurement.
{"formula": "BaCaMg2", "space_group": "P4/mmm", "property": "orbital make-up of the electronic states", "method": {"name": "r²SCAN, with Löwdin's projections of the states", "program": "our DFT code", "known_error": "In our tests on 61 crystals, our DFT code and VASP agreed within 0.05 eV on a centre and 1 point on a share nine times in ten, but another choice of orbitals often changes a share by 10 to 60% of itself, and typically moves a centre by 0.1 eV, or by 0.3 for an early metal's d and 0.7 for a metal's p."}, "notes": ["Our DFT code projects the states on free atoms' orbitals, made orthogonal by Löwdin's method, and our own script averages over energy, so counts and shares are approximate.", "A shell's centre is the mean energy of the middle 80% of its filled states, over all its element's atoms, and its marks are the means around their 10% and 90% points. Its count includes its share of the bonds, so a formally empty shell has one too.", "Energies are from the Fermi level, and states are counted down to −17 eV. A shell may have gaps between its marks, so its centre is a mean and needn't be a level. Weight in a distant band can pull a mark far out, and the centre too.", "Densities of states are of both spins, and are converged to about 5%, except beside narrow peaks and in dips. Those at the Fermi level are averaged over about 0.1 eV, so beside a steep edge they take in its tail.", "The empty d shells of Ba and Ca are projected on for the shares, and not for the counts.", "The d shells of Ba and Ca are wide enough to take in part of the neighbours' states, so their weight at the Fermi level can be too high.", "These states are calculated without spin–orbit coupling, which would split Ba 5p."], "caution": "Some of these results are doubtful; see the notes after them.", "values": {"filled_shells": {"Ba 5p": {"electrons_per_atom": 6.0, "centre_eV": -14.19, "lower_mark_eV": -14.4, "upper_mark_eV": -14.0}}, "states_at_the_fermi_level_per_eV_per_atom": 0.77, "mean_states_per_eV_per_atom_in_ranges_from_the_fermi_level": {"−1.5 to 0 eV": 0.63, "−0.3 to 0 eV": 0.86, "0 to 0.3 eV": 0.98, "0 to 1.5 eV": 0.73}, "shares_at_the_fermi_level_percent": {"Ba 5d": 33, "Ca 3d": 26, "the rest": 41}, "states_at_the_fermi_level_per_eV_per_atom_of_its_element": {"Ba 5d": 1.02, "Ca 3d": 0.79}}, "structure": {"cell": {"a": 4.174, "c": 8.354}, "sites": [["Ba", "1a", 0, 0, 0], ["Ca", "1b", 0, 0, 0.5], ["Mg", "2h", 0.5, 0.5, 0.2886]], "relaxed_in": "r²SCAN", "starting_structure": "a calculated one from the Alexandria database"}, "ground_state": {"method": "r²SCAN", "program": "our DFT code", "energy_above_hull_meV_per_atom": 41, "magnetic_order": "none"}, "notes_on_the_results": {"notes": ["Within 1.5 eV of the Fermi level the density of states, per eV and atom and averaged over about 0.1 eV, is highest (1.12) at −0.35 eV. It stays above half of that from −0.78 to +1.28 eV. Within 1.5 eV of the Fermi level it is lowest (0.33) at −1.35 eV.", "The rest of the states lies in shells that aren't named, such as most elements' outer s, or in no orbital, as between the atoms. At the Fermi level it is so large that the named shells are a poor description. Most metals' empty p shells aren't projected on, so their neighbours' counts and shares take in part of that weight.", "The remaining notes are on the crystal's structure and ground state.", "The crystal's relaxation began in space group Pmmm with 4 atoms in the primitive cell, and ended within 0.03 Å of the higher symmetry of space group P4/mmm."]}, "run_times": {"this_property": ["Our DFT code, r²SCAN single point with density of states, 2 runs (4 atoms, 405 k-points, 2,048-point k-mesh for the density of states): 18 to 19 s each on 4 vCPUs (AMD EPYC).", "Of these, the runs added for the analysis of the shells (methods run: r²SCAN) used 72 vCPU-seconds.", "Of these, the runs added for the analysis of the Fermi level (methods run: r²SCAN) used 76 vCPU-seconds.", "A calculation may also rest on runs that weren't added for it."]}}